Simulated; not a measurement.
{"formula": "Y6SbP2S3", "space_group": "C2/m", "property": "Mössbauer parameters", "of": {"nucleus": "121Sb"}, "method": {"name": "r²SCAN", "program": "dft", "known_error": "In our tests its isomer shifts missed 16 measured ones by 0.5 mm/s on average, and its quadrupole couplings missed 83 measured ones of various elements, three of them Sb's, by 10% in the median."}, "notes": ["The parameters are for atoms at rest. Velocities are for the γ ray of 37.13 keV. The coupling is eQVzz, for the ground level's tabulated quadrupole moment Q of −543 mb (Stone, IAEA, INDC(NDS)-0833, 2021).", "The isomer shift is against InSb, from the density at the nucleus by a straight line that is fitted to the measured shifts of 16 sites. In our tests that line put InSb itself at +0.47 mm/s, and not at zero. How well it ranks similar crystals hasn't been tested.", "Spin–orbit coupling is left out, which can move the gradients at and beside Sb. In our tests it moved some heavy elements' by next to nothing, and Bi's in Bi₂Se₃ by over half."], "caution": "Some of these results are doubtful; see the notes after them.", "values": {"sites": {"Sb": {"isomer_shift_mm_per_s": 1.62, "quadrupole_coupling_mm_per_s": -0.58, "Vzz_1e21_V_per_m2": 1.32, "asymmetry": 0.64, "Vzz_axis": "at 54° to its shortest bond (to Y)"}}}, "structure": {"cell": {"a": 17.557, "b": 4.028, "c": 8.089, "beta": 102.89}, "sites": [["Y", "4i", 0.1699, 0, 0.5784], ["Y", "4i", 0.1734, 0, 0.0986], ["Y", "4i", 0.4959, 0, 0.7306], ["Sb", "2a", 0, 0, 0], ["P", "4i", 0.3322, 0, 0.664], ["S", "2c", 0, 0, 0.5], ["S", "4i", 0.335, 0, 0.1667]], "relaxed_in": "r²SCAN", "starting_structure": "a calculated one from the Alexandria database"}, "ground_state": {"method": "r²SCAN", "program": "dft", "energy_above_hull_meV_per_atom": 46, "magnetic_order": "none"}, "notes_on_the_results": {"notes": ["At Sb, a coarser mesh of k-points changes the quadrupole coupling by 0.06 mm/s.", "By Löwdin's projections, Sb's valence shell holds 1.46 s and 3.99 p electrons, of which the p orbital along the axis of Vzz holds 1.34 electrons, and the two across it 1.32 each on average. These counts move charge from anions to cations, so they compare only between sites with like neighbours, and to about 0.03 electron. In our tests an imbalance of under 0.2 electron followed the gradient poorly. In a few test crystals an s electron was worth about −19 mm/s of shift, and a p electron +1."]}, "run_times": {"this_property": ["r²SCAN single point with electric field gradients, 2 runs (12 atoms): 12 s (288 k-points) and 22 s (756 k-points) on 16 vCPUs (AMD EPYC).", "r²SCAN single point (12 atoms, 288 k-points): 14 s on 16 vCPUs (AMD EPYC).", "Together these used 13 vCPU-minutes."]}}